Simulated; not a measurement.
{"formula": "In3GaSb4", "space_group": "P-43m", "property": "barrier to an ion's migration", "of": {"ion": "In", "charge": 3, "mechanism": "interstitial", "path": "the easiest"}, "method": {"name": "HSE06 in a supercell, on paths from nudged elastic bands in the learned potential PET-MAD", "program": "The DFT code, with UPET 0.3.1 and ASE 3.30 for the paths", "known_error": "In our tests on 21 barriers of charged defects in insulators, nearly all of them vacancies, HSE06 missed the measured one by 0.16 eV on average and was too low in 17, where r²SCAN missed by 0.13 eV; none of those had a charge of over 2, for which supercells err more."}, "notes": ["Those differ slightly, which adds to the error of any difference between the runs, and can by itself fail a check.", "The values leave out spin–orbit coupling.", "The remaining notes are on the crystal's structure and ground state.", "With spin–orbit coupling a gap in r²SCAN+rVV10 is usually too narrow, so it needn't be nearer the real one than the gap without."], "caution": "The crystal's structure or ground state is in some doubt; see the notes after the results.", "values": {"barrier_eV": null}, "structure": {"cell": {"a": 6.418}, "sites": [["In", "3c", 0, 0.5, 0.5], ["Ga", "1a", 0, 0, 0], ["Sb", "4e", 0.2409, 0.2409, 0.2409]], "relaxed_in": "r²SCAN+rVV10", "starting_structure": "an ordered model of a disordered alloy, made by putting other elements into a structure from the Materials Project or the Crystallography Open Database and relaxing it with the learned potential PET-OMat"}, "ground_state": {"method": "r²SCAN+rVV10", "program": "dft", "energy_above_hull_meV_per_atom": 12, "magnetic_order": "none"}, "notes_on_the_results": {"notes": ["No barrier is given, since with the charge of In as a simple ion, the supercell of one of the interstitial's forms has no gap left in HSE06, so either that isn't its charge, a level is partly filled, or the supercell is too small.", "The search ran in the learned potential PET-MAD, in a supercell of 64 atoms that repeats every 12.8 Å, with the crystal's lattice held. The interstitial is made by adding In³⁺, against a uniform background charge. A real interstitial may take a lower charge than that. The lattice is r²SCAN+rVV10's, and HSE06's own could give another barrier. Nothing is added to HSE06 for the dispersion forces that the ground state's method has.", "r²SCAN+rVV10 by the DFT code ran first, and put the saddle that seems to limit the path at 0.69 eV, with no correction for the cell's size. That isn't HSE06's value. The semilocal functional's forces were already small for the interstitial, which it left as the potential had relaxed it.", "As the potential relaxes it in this supercell, without DFT, the interstitial can rest in several forms. Form A is at (0.50, 0.50, 0.50), with 4 Sb at 2.99 Å and 6 In at 3.29 Å. Form B, which is 0.15 eV higher, is at (0.25, 0.25, 0.75), with 1 Ga at 2.91 Å and 3 In at 2.99 Å. Form C, which is 0.25 eV higher, is at (0.00, 0.00, 0.50), with 4 Sb at 2.90 Å, 2 Ga at 3.30 Å and 4 In at 3.30 Å. In HSE06, form A is the lowest, and form B is 0.28 eV higher.", "Energies are counted from the interstitial's lowest form, and the potential's values, in the same supercell, are in brackets. Those, and the lengths of the hops, come from structures that the potential relaxed and DFT didn't. The interstitial's hop calculated in HSE06 is one from form C to form B, of 2.77 Å along ⟨111⟩, with its saddle at 0.67 eV (1.05).", "For the form that is 0.28 eV higher, DFT's energy is that of a structure which the potential relaxed and DFT didn't. The potential's own energies, on structures that it relaxed and DFT didn't, give 1.05 eV in this supercell. Taken as they stand, DFT's give a path in all three directions at 0.67 eV. That figure fails a check, so it may be far off, and doesn't count as a value.", "In the supercell the potential has 1.05 eV for the saddle that limits its own easiest path, and on the same structures, with no atom moved, a second potential, PET-OMat, has 1.04 eV.", "The remaining notes are on the crystal's structure and ground state.", "Another structure of this formula, one from Alexandria in space group I-42m, lies 7 meV per atom below the crystal.", "In r²SCAN+rVV10, a gap as narrow as this crystal's is often half the real one, or less."]}, "run_times": {"this_property": ["HSE06 single point (8 atoms, 32 k-points): 13 s on 16 vCPUs (AMD EPYC).", "HSE06 single point (65 atoms, 4 k-points, charged cell): 2.7 min on 32 vCPUs (AMD EPYC).", "r²SCAN+rVV10 single point, 2 runs: 6 s (8 atoms, 32 k-points) and 52 s (65 atoms, 4 k-points, charged cell) on 4 vCPUs (AMD EPYC).", "r²SCAN+rVV10 single point, 3 runs (65 atoms, 4 k-points, charged cell): 12 to 23 s each on 16 vCPUs (AMD EPYC), summing to 56 s.", "The learned potential PET-MAD, relaxations and nudged elastic bands for an interstitial's hops (65 atoms, at least 4 paths, minima and saddles relaxed again with 257 atoms): 62 s on 16 vCPUs (Intel Xeon).", "The learned potential PET-MAD, finite-difference Hessian to precondition DFT's steps, 3 runs (65 atoms): 52 to 55 s each on 4 vCPUs (Intel Xeon), summing to 2.7 min.", "HSE06 single point, 4 runs (65 atoms, 4 k-points, charged cell): from 18 min to 4.2 h (spin-polarised) on 32 vCPUs (AMD EPYC), summing to 5.3 h.", "Together these used 171 vCPU-hours."]}}